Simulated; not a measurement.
{"formula": "AmPd2Pt3", "space_group": "P6/mmm", "property": "barrier to an atom's migration", "of": {"atom": "Pt", "mechanism": "interstitial", "path": "the easiest"}, "method": {"name": "a search for hops in the learned potential PET-MAD, which gave no path to be calculated in r²SCAN", "program": "UPET 0.3.1 and ASE 3.30", "known_error": "For self-interstitials in our tests, plain r²SCAN was within 0.06 eV of the measured barrier in four pure metals, and 0.8 eV above it in platinum."}, "notes": ["The values leave out spin–orbit coupling.", "The remaining notes are on the crystal's structure and ground state.", "Nearly all the compounds of Am from which the hull is built are copies of like elements' compounds, so a missing competing phase is likelier than usual.", "A partly filled 5f shell has several states in r²SCAN, and a calculation can end in one that is up to 0.1 eV per atom above the lowest, with another gap and another ranking of the magnetic orders. In our tests, r²SCAN's volumes for metals with moments on americium ran from 4 to 15% too large. In our tests against measurement, r²SCAN bound trivalent americium too weakly, by about 0.8 eV for each Am atom, and tetravalent by 0.4. So it can make americium divalent where it really isn't.", "The ground state's moments on americium are the spins alone, without the orbital moments that spin–orbit coupling brings. In trivalent americium, the usual kind, the orbital moment cancels the spin, so americium may really have no moment.", "DFT can miss strong correlation in the 5f bands of americium, so the real states at the Fermi level may be quite different.", "r²SCAN can give a metal moments that are too large, or that the real one lacks, and can choose the wrong order."], "structure": {"cell": {"a": 5.345, "c": 4.421}, "sites": [["Am", "1a", 0, 0, 0], ["Pd", "2c", "1/3", "2/3", 0], ["Pt", "3g", 0.5, 0, 0.5]], "relaxed_in": "r²SCAN", "starting_structure": "a guess, made by putting other elements into another crystal's structure, with its cell estimated from like compounds, by learned potentials and a fit to DFT's volumes"}, "values": {"barrier_eV": null}, "ground_state": {"method": "r²SCAN", "program": "dft", "energy_above_hull_meV_per_atom": 0, "magnetic_order": "antiferromagnetic"}, "notes_on_the_results": {"notes": ["No barrier is given, since the perfect crystal is unstable in the learned potential PET-MAD: relaxed from small random shifts, its atoms end up to 1.0 Å from their sites, and its energy falls by 68 meV per atom, which is too far for the search to follow hops between those sites. That rests on structures that the potential relaxed and DFT didn't.", "PET-MAD learned from calculations without spin, so its routes and energies leave out the effect of any moments.", "Only PET-MAD knows all of this crystal's elements, and by itself it can be far off for such open shells: in our tests its volumes were typically 14% under DFT's, and sometimes over 34% off.", "No second potential knows these elements, so none checks the first."]}, "run_times": {"this_property": ["The learned potential PET-MAD, relaxations and nudged elastic bands for an interstitial's hops, unfinished (97 atoms): 65 s on 16 vCPUs (AMD EPYC)."]}}